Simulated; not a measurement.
{"formula": "BaRu4P12", "space_group": "Im-3", "property": "electric field gradients and quadrupole couplings", "method": {"name": "r²SCAN", "program": "dft", "known_error": "In our tests on 74 crystals, 83 quadrupole couplings of various elements lay typically 10% from the measured ones, and within 25% four times in five, though small ones can be far off."}, "notes": ["The gradients are for atoms at rest. Vzz is the tensor's principal value of largest size. A coupling is the size of eQVzz/h, for the isotope's tabulated quadrupole moment Q (Stone, IAEA, INDC(NDS)-0833, 2021)."], "caution": "Some of these results are doubtful; see the notes after them.", "structure": {"cell": {"a": 8.126}, "sites": [["Ba", "2a", 0, 0, 0], ["Ru", "8c", 0.25, 0.25, 0.25], ["P", "24g", 0, 0.1446, 0.3609]], "relaxed_in": "r²SCAN", "starting_structure": "a guess, made by putting other elements into another crystal's structure, and relaxing or resizing it with learned potentials"}, "values": {"sites": {"Ba": {"Vzz_1e21_V_per_m2": 0.0}, "Ru": {"Vzz_1e21_V_per_m2": 7.11, "asymmetry": 0.0, "Vzz_axis": "along ⟨111⟩", "isotope": "101Ru", "quadrupole_coupling_size_MHz": 79.1, "highest_NQR_line_MHz": 23.7}, "P": {"Vzz_1e21_V_per_m2": -4.97, "asymmetry": 0.84}}}, "ground_state": {"method": "r²SCAN", "program": "dft", "energy_above_hull_meV_per_atom": 32, "magnetic_order": "none"}, "notes_on_the_results": {"notes": ["Among the atoms of Ru, Vzz lies along 4 different directions.", "By Löwdin's projections, Ru's d orbitals hold 7.48 electrons, and dxy + dx²−y² − (dxz + dyz)/2 − dz² is −0.12, with z along the axis of Vzz. These counts move charge from anions to cations, so they compare only between sites with like neighbours, and to about 0.03 electron. A positive imbalance makes Vzz more positive, but uneven p orbitals, which aren't counted, often outweigh it.", "At P, a coarser mesh of k-points may change the gradient by up to a quarter, or by 0.04 × 10²¹ V/m² where it is small.", "Where the asymmetry is near 1, Vzz's sign and axis say little."]}, "run_times": {"this_property": ["r²SCAN single point with electric field gradients (17 atoms, 9×9×9 k-mesh): 8 s on 16 vCPUs (AMD EPYC).", "r²SCAN single point with electric field gradients (17 atoms, 7×7×7 k-mesh): 11 s on 4 vCPUs (AMD EPYC).", "r²SCAN single point (17 atoms, 7×7×7 k-mesh): 16 s on 4 vCPUs (AMD EPYC).", "Together these used 3.9 vCPU-minutes."]}}